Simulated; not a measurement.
{"formula": "Mg3Pt7", "space_group": "C2/m", "property": "orbital make-up of the electronic states", "method": {"name": "r²SCAN, with Löwdin's projections of the states", "program": "our DFT code", "known_error": "In our tests on 61 crystals, our DFT code and VASP agreed within 0.05 eV on a centre and 1 point on a share nine times in ten, but another choice of orbitals often changes a share by 10 to 60% of itself, and typically moves a centre by 0.1 eV, or by 0.3 for an early metal's d and 0.7 for a metal's p."}, "notes": ["Our DFT code projects the states on free atoms' orbitals, made orthogonal by Löwdin's method, and our own script averages over energy, so counts and shares are approximate.", "A shell's centre is the mean energy of the middle 80% of its filled states, over all its element's atoms, and its marks are the means around their 10% and 90% points. Its count includes its share of the bonds, so a formally empty shell has one too.", "Energies are from the Fermi level, and states are counted down to −12 eV. A shell may have gaps between its marks, so its centre is a mean and needn't be a level. Weight in a distant band can pull a mark far out, and the centre too.", "Densities of states are of both spins, and are converged to about 5%, except beside narrow peaks and in dips. Those at the Fermi level are averaged over about 0.1 eV, so beside a steep edge they take in its tail.", "The rest of the states lies in shells that aren't named, such as most elements' outer s, or in no orbital, as between the atoms. Most metals' empty p shells aren't projected on, so their neighbours' counts and shares take in part of that weight.", "These states are calculated without spin–orbit coupling, which would split Pt 5d."], "structure": {"cell": {"a": 14.296, "b": 3.956, "c": 5.543, "beta": 102.69}, "sites": [["Mg", "2a", 0, 0, 0], ["Mg", "4i", 0.194, 0, 0.6065], ["Pt", "2c", 0, 0, 0.5], ["Pt", "4i", 0.2017, 0, 0.1051], ["Pt", "4i", 0.3973, 0, 0.6976], ["Pt", "4i", 0.4, 0, 0.1971]], "relaxed_in": "r²SCAN", "starting_structure": "a calculated one from the Alexandria database"}, "values": {"filled_shells": {"Pt 5d": {"electrons_per_atom": 9.1, "centre_eV": -3.25, "lower_mark_eV": -5.5, "upper_mark_eV": -1.1}}, "states_at_the_fermi_level_per_eV_per_atom": 0.61, "mean_states_per_eV_per_atom_in_ranges_from_the_fermi_level": {"−1.5 to 0 eV": 0.84, "−0.3 to 0 eV": 0.56, "0 to 0.3 eV": 0.61, "0 to 1.5 eV": 0.33}, "shares_at_the_fermi_level_percent": {"Pt 5d": 82, "the rest": 18}, "states_at_the_fermi_level_per_eV_per_atom_of_its_element": {"Pt 5d": 0.71}}, "ground_state": {"method": "r²SCAN", "program": "our DFT code", "energy_above_hull_meV_per_atom": 17, "magnetic_order": "none"}, "notes_on_the_results": {"notes": ["Within 1.5 eV of the Fermi level the density of states, per eV and atom and averaged over about 0.1 eV, is highest (1.30) at the lower end of that range. Within 1.5 eV of the Fermi level it is lowest (0.19) at +1.40 eV."]}, "run_times": {"this_property": ["Our DFT code, r²SCAN single point with density of states (10 atoms, 567 k-points, 3,468-point k-mesh for the density of states): 57 s on 16 vCPUs (AMD EPYC)."]}}